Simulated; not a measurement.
{"formula": "AcBiOS2", "space_group": "P4/nmm", "property": "effective masses", "method": {"name": "r²SCAN without spin–orbit coupling or phonons, as the bare bands' conductivity masses, averaged over each edge's carriers at 300 K", "program": "The DFT code and BoltzTraP2 26.3.1"}, "notes": ["A carrier's mass is the harmonic mean over directions.", "The distance to the next band is the least at one k-point, among the states within 0.1 eV of the edge.", "Spin–orbit coupling on its heavy atoms can change the masses markedly.", "Coordinates of k are in the reciprocal axes of the conventional cell.", "The remaining notes are on the crystal's structure and ground state.", "The ground state's two gaps alone don't show whether spin–orbit coupling has inverted the bands.", "Without spin–orbit coupling, the gap in r²SCAN of a compound of Pb, Bi or Po can be far wider than the real one, as it is in PbTe and Bi₂Te₃.", "With spin–orbit coupling a gap in r²SCAN is usually too narrow, unless the bands are inverted, so it needn't be nearer the real one than the gap without."], "caution": "Some of these results are doubtful; see the notes after them.", "structure": {"origin_choice": 2, "cell": {"a": 4.12, "c": 14.256}, "sites": [["Bi", "2c", 0.25, 0.25, 0.3721], ["Ac", "2c", 0.25, 0.25, 0.9064], ["O", "2a", 0.75, 0.25, 0], ["S", "2c", 0.25, 0.25, 0.1978], ["S", "2c", 0.25, 0.25, 0.6097]], "relaxed_in": "r²SCAN", "starting_structure": "a calculated one from the Alexandria database"}, "values": {"electron_mass_mₑ": 0.23, "electron_masses_by_direction_mₑ": {"in the ab plane": 0.15, "along c": 28}, "electron_density_of_states_mass_mₑ": 1.3, "effective_density_of_conduction_states_at_300_K_per_cm3": 3.6e+19, "conduction_bottom_at": "near k = (0.48, 0, 0)", "distance_to_the_next_conduction_band_eV": 0.0, "hole_mass_mₑ": 1.0, "hole_masses_by_direction_mₑ": {"in the ab plane": 0.7, "along c": 23}, "hole_density_of_states_mass_mₑ": 4.2, "effective_density_of_valence_states_at_300_K_per_cm3": 2.2e+20, "valence_top_at": "near k = (0.48, 0, 0)", "distance_to_the_next_valence_band_eV": 0.0}, "ground_state": {"method": "r²SCAN", "program": "dft", "energy_above_hull_meV_per_atom": 0, "magnetic_order": "none"}, "notes_on_the_results": {"on_the_method": {"known_error": "Spin–orbit coupling takes much of this crystal's gap, so these masses can be far off, which our tests don't cover."}}, "run_times": {"this_property": ["r²SCAN single point with band energies, 2 runs (10 atoms, 36 k-points): 8 s (bands at 2 k-points) and 10 s (bands at 30 k-points) on 4 vCPUs (AMD EPYC).", "r²SCAN single point with band energies, 5 runs (10 atoms, 36 k-points): from 10 s (bands at 238 k-points) to 18 s (bands at 320 k-points) on 16 vCPUs, summing to 71 s.", "BoltzTraP2, band interpolation and Boltzmann transport (10 atoms, 7 bands, 640 irreducible k-points): 13 s on 4 vCPUs (Intel Xeon).", "Together these used 21 vCPU-minutes."]}}